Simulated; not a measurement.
{"formula": "TaNbV2Ni2", "space_group": "Amm2", "property": "electric field gradients and quadrupole couplings", "method": {"name": "r²SCAN", "program": "our DFT code", "known_error": "In our tests on 74 crystals, 83 quadrupole couplings of various elements lay typically 10% from the measured ones, and within 25% four times in five, though small ones can be far off."}, "notes": ["The gradients are for atoms at rest. Vzz is the tensor's principal value of largest size. A coupling is the size of eQVzz/h, for the isotope's tabulated quadrupole moment Q (Stone, IAEA, INDC(NDS)-0833, 2021). A site's number counts its element's sites in the structure's order.", "Spin–orbit coupling is left out, which can move the gradients at and beside Ta. In our tests it moved some heavy elements' by next to nothing, and Bi's in Bi₂Se₃ by over half."], "caution": "Some of these results are doubtful; see the notes after them.", "values": {"sites": {"Ta": {"Vzz_1e21_V_per_m2": -8.48, "asymmetry": 0.38, "isotope": "181Ta", "quadrupole_coupling_size_MHz": 650, "highest_NQR_line_MHz": 137}, "Nb": {"Vzz_1e21_V_per_m2": -0.8, "asymmetry": 0.76, "Vzz_axis": "at 27° to its shortest bond (to Ni)", "isotope": "93Nb", "quadrupole_coupling_size_MHz": 6.17, "highest_NQR_line_MHz": 0.978}, "V1": {"Vzz_1e21_V_per_m2": -3.65, "asymmetry": 0.56, "isotope": "51V", "quadrupole_coupling_size_MHz": 4.59, "highest_NQR_line_MHz": 0.95}, "V2": {"Vzz_1e21_V_per_m2": -1.65, "asymmetry": 0.13, "isotope": "51V", "quadrupole_coupling_size_MHz": 2.07, "highest_NQR_line_MHz": 0.444}, "V3": {"Vzz_1e21_V_per_m2": 2.84, "asymmetry": 0.82, "isotope": "51V", "quadrupole_coupling_size_MHz": 3.57, "highest_NQR_line_MHz": 0.71}, "Ni1": {"Vzz_1e21_V_per_m2": 2.77, "asymmetry": 0.19, "isotope": "61Ni", "quadrupole_coupling_size_MHz": 10.9, "highest_NQR_line_MHz": 5.46}, "Ni2": {"Vzz_1e21_V_per_m2": 4.06, "asymmetry": 0.55, "isotope": "61Ni", "quadrupole_coupling_size_MHz": 15.9, "highest_NQR_line_MHz": 8.35}}}, "structure": {"cell": {"a": 8.044, "b": 4.88, "c": 8.426}, "sites": [["Ta", "4c", 0.3163, 0, 0], ["Nb", "4c", 0.1955, 0, 0.3344], ["V", "2a", 0, 0, 0.8467], ["V", "2b", 0.5, 0, 0.5192], ["V", "4d", 0, 0.2462, 0.0881], ["Ni", "4c", 0.2556, 0, 0.675], ["Ni", "4e", 0.5, 0.2456, 0.2705]], "relaxed_in": "r²SCAN", "starting_structure": "a calculated one, made by putting other elements into a structure from the Materials Project or the Crystallography Open Database and relaxing it with the learned potential PET-OMat"}, "ground_state": {"method": "r²SCAN", "program": "our DFT code", "energy_above_hull_meV_per_atom": 16, "magnetic_order": "none"}, "notes_on_the_results": {"notes": ["By Löwdin's projections, Nb's d orbitals hold 4.44 electrons, and dxy + dx²−y² − (dxz + dyz)/2 − dz² is 0.00, with z along the axis of Vzz. These counts move charge from anions to cations, so they compare only between sites with like neighbours, and to about 0.03 electron. A positive imbalance makes Vzz more positive, but uneven p orbitals, which aren't counted, often outweigh it.", "The gradient at Ni1 and Ni2 is less sure than the known error says. In our repeats of gradients over 0.3 × 10²¹ V/m² that passed our other checks, our DFT code's and VASP's sizes differed by over a quarter at 17 of 48 sites of Ni and 12 of 44 of Ir, against 4% of all others.", "At Ta, V1, V2, V3, Ni1 and Ni2, a coarser mesh of k-points may change the gradient by up to a quarter, or by 0.04 × 10²¹ V/m² where it is small.", "Where the asymmetry is near 1, Vzz's sign and axis say little."]}, "run_times": {"this_property": ["Our DFT code, r²SCAN single point with electric field gradients, 2 runs (12 atoms): 25 s (600 k-points) and 37 s (1,152 k-points) on 16 vCPUs (AMD EPYC).", "Our DFT code, r²SCAN single point (12 atoms, 600 k-points): 32 s on 16 vCPUs (AMD EPYC).", "Together these used 25 vCPU-minutes."]}}